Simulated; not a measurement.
{"material": "Sb(0001) on ZnF₂(110) (rutile structure)", "family": "metal films on oxides and halides", "design": {"metal": "Sb(0001)", "substrate": "ZnF2(110)"}, "interface": "Sb(0001) on ZnF₂(110) (rutile structure)", "metal_structure": "α-arsenic", "model": "A clean film on a clean face, at 0 K. It is strained to a common cell with at least six of its atoms to a layer, and never to a smaller one or a multiple of that, even where the two lattices match, so it usually meets the face at many different sites. The work of adhesion is the work to part them, or twice the metal's surface energy if that is less. The contact angle follows from it by the Young–Dupré equation.", "method": "r²SCAN+rVV10 with PAW at 450 eV, in the DFT code. The learned potential PET-MAD searched for the face's reconstruction and the film's placing, and DFT relaxed the lowest that it found, with the ceramic's lower half held and the film's outer layers rigid. There is no dipole correction. Each material's crystal and surface energy, and an insulator's band edges, were calculated once beforehand, and aren't among this design's timed runs.", "check_against_measurements": {"summary": "The work of adhesion was compared with published wetting, mostly read at second hand (Harding 1970, Ogino 1973, Li 1992, Gladkikh 2015, and others). Nearly all is of liquid drops, whose works were divided by 0.78, the median ratio of the liquids' measured tensions to the calculated surface energies. On 46 pairs, changes were 0.73 J/m² off, against 0.84 for predicting none, but changes of substrate alone were no better than predicting none, and Fe, Co and Ni on silica came out about 1 J/m² too low. So the least change is supported only for a change of metal. A single contact angle, fitted to all pairs, does better, at 0.60. Pairs that reacted in the laboratory were left out, though some are allowed here, such as Ti on MgO. The angle was not scored, and the height and the barrier are unchecked. Three pairs that were found later, on Y₂O₃ and BaTiO₃, were missed by 0.4 to 0.6 J/m², and leave those figures nearly as they are. Only 16 of the listed crystals were compared, so the rest are unchecked, as are films of Sb, Bi and compounds.", "properties": {"work of adhesion": {"bar": "missed, with an error in a change of 0.73 J/m² where at most 0.45 was allowed, and 73% of signs right where 80% were needed", "least_change_taken_as_resolved": "0.8 J/m²"}}, "failed": {"a work of adhesion's change between two substrates": "an error in a change of 0.68 J/m², against a bar of 0.45 and 0.60 for predicting no change"}}, "known_limit": "The work to part is the strained film's, while the metal's surface energy is the unstrained one. The contact angle, the cap on the work of adhesion and any interface energy therefore mix the two, and may be biased where the strain changes the film's area by over 5%, as it does in this cell. The size of that bias wasn't calculated.", "warnings": ["A barrier below about 1 eV may be no barrier at all, since r²SCAN's Fermi level stops near its own conduction edge, which lies up to 0.8 eV below HSE06's."], "work_of_adhesion_J_per_m2": 0.3, "work_to_part_J_per_m2": 0.3, "work_to_part_before_sides_relax_J_per_m2": 0.36, "work_to_part_by_PET_MAD_J_per_m2": 0.27, "given_back_as_sides_relax_J_per_m2": {"film": 0.02, "ceramic": 0.04}, "contact_angle_degrees": 90, "metal_surface_energy_J_per_m2": 0.3, "ceramic_surface_energy_mean_of_both_faces_J_per_m2": 0.74, "first_layer_above_highest_ceramic_atom_angstrom": 2.26, "first_layer_to_nearest_ceramic_atom": {"Sb–F": {"least_angstrom": 2.81, "mean_angstrom": 3.1, "film_atoms": 6, "film_atoms_near_the_least": 3, "near_means_within_angstrom": 0.35}, "Sb–Zn": {"least_angstrom": 3.54, "mean_angstrom": 3.74, "film_atoms": 6, "film_atoms_near_the_least": 5, "near_means_within_angstrom": 0.35}}, "in_the_top_angstrom_of_a_cell_of_the_bare_face": "1 F", "area_angstrom2": 103.3, "film_principal_strains": [0.0674, -0.006], "angle_as_laid_between_film_shortest_in_plane_bond_and_face_shortest_repeat_degrees": 14.9, "k_mesh": [3, 2, 1], "electron_barrier_with_HSE06_edges_eV": 0.93, "ceramic_HSE06_gap_on_its_mesh_eV": 6.19, "barrier_range_over_the_middle_atoms_eV": 0.94, "barrier_definition": "The bulk's HSE06 conduction edge, lined up on the electrostatic potential at the slab's middle atoms, less the slab's r²SCAN+rVV10 Fermi level. The range is the span of those atoms' line-ups. That span is between single sites of a thin, relaxed slab, and isn't the mean's error. In 173 test designs the innermost atoms alone moved the mean by at most about 0.25 eV.", "bulk_HSE06_and_r2SCAN_edges_seconds_on_16_CPUs": 20, "crystals": ["ZnF₂ is indexed in P42/mnm, with a = 4.683 Å, c = 3.118 Å, as DFT relaxed it. It started from the Crystallography Open Database's entry 2103615, which PET-MAD relaxed first.", "Sb is indexed in R-3m, with a = 4.328 Å, c = 11.344 Å, as DFT relaxed it. It started from the Crystallography Open Database's entry 9009655, which PET-MAD relaxed first."], "structure_relaxed_by_PET_MAD": {"cell_angstrom": [[-6.623, -6.237, 0.0], [6.623, -9.355, 0.0], [0.0, 0.0, 31.709]], "elements": ["F", "F", "F", "F", "F", "F", "F", "F", "F", "F", "F", "F", "F", "F", "F", "Zn", "Zn", "Zn", "Zn", "Zn", "Zn", "Zn", "Zn", "Zn", "Zn", "F", "F", "F", "F", "F", "F", "F", "F", "F", "F", "F", "F", "F", "F", "F", "F", "F", "F", "F", "F", "Zn", "Zn", "Zn", "Zn", "Zn", "Zn", "Zn", "Zn", "Zn", "Zn", "F", "F", "F", "F", "F", "F", "F", "F", "F", "F", "F", "F", "F", "F", "F", "F", "F", "F", "F", "F", "Zn", "Zn", "Zn", "Zn", "Zn", "Zn", "Zn", "Zn", "Zn", "Zn", "F", "F", "F", "F", "F", "Sb", "Sb", "Sb", "Sb", "Sb", "Sb", "Sb", "Sb", "Sb", "Sb", "Sb", "Sb", "Sb", "Sb", "Sb", "Sb", "Sb", "Sb", "Sb", "Sb", "Sb", "Sb", "Sb", "Sb", "Sb", "Sb", "Sb", "Sb", "Sb", "Sb", "Sb", "Sb", "Sb", "Sb", "Sb", "Sb"], "positions_angstrom": [[3.311, -6.24, 5.5], [-3.312, -9.358, 5.5], [-3.312, -6.24, 5.5], [-3.312, -3.122, 5.5], [3.311, -9.358, 5.5], [1.227, -4.679, 6.632], [-5.395, -7.797, 6.632], [1.227, -14.034, 6.632], [1.227, -10.916, 6.632], [1.227, -7.797, 6.632], [-1.228, -10.916, 6.632], [-1.228, -7.797, 6.632], [-1.228, -4.679, 6.632], [-1.228, -1.56, 6.632], [5.394, -7.797, 6.632], [-0.001, -12.475, 6.827], [-0.001, -9.356, 6.827], [-0.001, -6.238, 6.827], [-0.001, -3.12, 6.827], [-0.001, -0.001, 6.827], [3.311, -4.68, 6.641], [-3.312, -7.799, 6.641], [-3.312, -4.68, 6.641], [3.311, -10.917, 6.641], [3.311, -7.799, 6.641], [3.312, -6.238, 8.071], [-3.311, -9.356, 8.071], [-3.311, -6.238, 8.071], [-3.311, -3.12, 8.071], [3.312, -9.356, 8.071], [-0.0, -12.474, 8.789], [-0.0, -9.355, 8.789], [-0.0, -6.237, 8.789], [-0.0, -3.119, 8.789], [6.622, -9.355, 8.789], [-2.005, -10.914, 10.085], [-2.005, -7.796, 10.085], [-2.005, -4.678, 10.085], [4.617, -10.914, 10.085], [4.617, -7.796, 10.085], [2.005, -4.678, 10.085], [-4.617, -7.796, 10.085], [-4.617, -4.678, 10.085], [2.005, -10.914, 10.085], [2.005, -7.796, 10.085], [3.311, -6.237, 10.085], [-3.311, -9.355, 10.085], [-3.311, -6.237, 10.085], [-3.311, -3.118, 10.085], [3.311, -9.355, 10.085], [-0.0, -10.914, 10.085], [-0.0, -7.796, 10.085], [-0.0, -4.678, 10.085], [-0.0, -1.559, 10.085], [-0.0, -14.033, 10.085], [0.015, -12.463, 11.432], [0.003, -9.354, 11.427], [-0.005, -6.244, 11.434], [-0.004, -3.124, 11.411], [0.01, 0.006, 11.415], [3.315, -6.226, 12.149], [-3.271, -9.358, 12.152], [-3.295, -6.222, 12.143], [3.307, -12.479, 12.143], [3.274, -9.342, 12.136], [1.25, -4.678, 13.552], [-5.374, -7.781, 13.545], [1.246, -14.026, 13.656], [1.257, -10.894, 13.625], [1.249, -7.796, 13.659], [-1.224, -10.891, 13.65], [-1.231, -7.8, 13.619], [-1.22, -4.67, 13.645], [-1.218, -1.563, 13.541], [5.402, -7.775, 13.528], [0.02, -12.456, 13.391], [0.017, -9.345, 13.374], [0.009, -6.234, 13.391], [0.022, -3.114, 13.362], [6.63, -9.344, 13.37], [3.321, -4.677, 13.526], [-3.308, -7.795, 13.492], [-3.3, -4.672, 13.513], [3.337, -10.897, 13.476], [3.33, -7.769, 13.501], [3.33, -6.231, 14.755], [-3.42, -9.351, 14.743], [-3.301, -6.251, 14.724], [3.336, -12.436, 14.719], [3.467, -9.333, 14.698], [-0.927, -12.861, 17.111], [0.153, -17.033, 17.145], [1.205, -21.207, 17.134], [-4.364, -16.007, 17.168], [-3.217, -20.151, 17.186], [4.594, -18.049, 17.131], [-1.748, -15.298, 18.535], [-0.632, -19.456, 18.589], [0.472, -23.6, 18.647], [-5.076, -18.427, 18.647], [2.687, -16.366, 18.596], [3.797, -20.496, 18.519], [-0.397, -10.487, 20.918], [0.707, -14.644, 20.918], [1.81, -18.802, 20.918], [-3.708, -13.605, 20.918], [-2.604, -17.763, 20.918], [-1.501, -21.921, 20.918], [-1.133, -12.912, 22.428], [-0.029, -17.07, 22.428], [1.075, -21.228, 22.428], [-4.444, -16.03, 22.428], [-3.34, -20.188, 22.428], [4.386, -18.109, 22.428], [-1.869, -15.337, 24.699], [-0.765, -19.495, 24.699], [0.339, -23.653, 24.699], [-5.18, -18.456, 24.699], [2.546, -16.377, 24.699], [3.65, -20.535, 24.699], [-0.397, -10.487, 26.209], [0.707, -14.644, 26.209], [1.81, -18.802, 26.209], [-3.708, -13.605, 26.209], [-2.604, -17.763, 26.209], [-1.501, -21.921, 26.209]]}, "structure_relaxed_by_DFT": {"cell_angstrom": [[-6.623, -6.237, 0.0], [6.623, -9.355, 0.0], [0.0, 0.0, 31.709]], "elements": ["F", "F", "F", "F", "F", "F", "F", "F", "F", "F", "F", "F", "F", "F", "F", "Zn", "Zn", "Zn", "Zn", "Zn", "Zn", "Zn", "Zn", "Zn", "Zn", "F", "F", "F", "F", "F", "F", "F", "F", "F", "F", "F", "F", "F", "F", "F", "F", "F", "F", "F", "F", "Zn", "Zn", "Zn", "Zn", "Zn", "Zn", "Zn", "Zn", "Zn", "Zn", "F", "F", "F", "F", "F", "F", "F", "F", "F", "F", "F", "F", "F", "F", "F", "F", "F", "F", "F", "F", "Zn", "Zn", "Zn", "Zn", "Zn", "Zn", "Zn", "Zn", "Zn", "Zn", "F", "F", "F", "F", "F", "Sb", "Sb", "Sb", "Sb", "Sb", "Sb", "Sb", "Sb", "Sb", "Sb", "Sb", "Sb", "Sb", "Sb", "Sb", "Sb", "Sb", "Sb", "Sb", "Sb", "Sb", "Sb", "Sb", "Sb", "Sb", "Sb", "Sb", "Sb", "Sb", "Sb", "Sb", "Sb", "Sb", "Sb", "Sb", "Sb"], "positions_angstrom": [[3.311, -6.24, 5.5], [-3.312, -9.358, 5.5], [-3.312, -6.24, 5.5], [-3.312, -3.122, 5.5], [3.311, -9.358, 5.5], [1.227, -4.679, 6.632], [-5.395, -7.797, 6.632], [1.227, -14.034, 6.632], [1.227, -10.916, 6.632], [1.227, -7.797, 6.632], [-1.228, -10.916, 6.632], [-1.228, -7.797, 6.632], [-1.228, -4.679, 6.632], [-1.228, -1.56, 6.632], [5.394, -7.797, 6.632], [-0.001, -12.475, 6.827], [-0.001, -9.356, 6.827], [-0.001, -6.238, 6.827], [-0.001, -3.12, 6.827], [-0.001, -0.001, 6.827], [3.311, -4.68, 6.641], [-3.312, -7.799, 6.641], [-3.312, -4.68, 6.641], [3.311, -10.917, 6.641], [3.311, -7.799, 6.641], [3.312, -6.238, 8.071], [-3.311, -9.356, 8.071], [-3.311, -6.238, 8.071], [-3.311, -3.12, 8.071], [3.312, -9.356, 8.071], [-0.0, -12.474, 8.789], [-0.0, -9.355, 8.789], [-0.0, -6.237, 8.789], [-0.0, -3.119, 8.789], [6.622, -9.355, 8.789], [-2.005, -10.914, 10.085], [-2.005, -7.796, 10.085], [-2.005, -4.678, 10.085], [4.617, -10.914, 10.085], [4.617, -7.796, 10.085], [2.005, -4.678, 10.085], [-4.617, -7.796, 10.085], [-4.617, -4.678, 10.085], [2.005, -10.914, 10.085], [2.005, -7.796, 10.085], [3.311, -6.237, 10.085], [-3.311, -9.355, 10.085], [-3.311, -6.237, 10.085], [-3.311, -3.118, 10.085], [3.311, -9.355, 10.085], [0.0, -10.914, 10.085], [0.0, -7.796, 10.085], [0.0, -4.678, 10.085], [0.0, -1.559, 10.085], [0.0, -14.033, 10.085], [0.027, -12.456, 11.422], [0.009, -9.351, 11.392], [-0.012, -6.245, 11.412], [-0.008, -3.127, 11.377], [0.013, 0.008, 11.377], [3.305, -6.222, 12.102], [-3.255, -9.356, 12.102], [-3.289, -6.205, 12.098], [3.301, -12.489, 12.098], [3.237, -9.341, 12.086], [1.258, -4.681, 13.406], [-5.368, -7.769, 13.405], [1.241, -14.036, 13.619], [1.255, -10.881, 13.561], [1.258, -7.799, 13.591], [-1.247, -10.871, 13.562], [-1.245, -7.799, 13.515], [-1.221, -4.658, 13.615], [-1.226, -1.578, 13.415], [5.39, -7.773, 13.371], [0.007, -12.453, 13.444], [0.012, -9.339, 13.366], [0.005, -6.231, 13.413], [0.036, -3.112, 13.363], [6.61, -9.346, 13.366], [3.313, -4.676, 13.504], [-3.318, -7.799, 13.456], [-3.305, -4.666, 13.516], [3.335, -10.887, 13.437], [3.334, -7.764, 13.469], [3.352, -6.232, 14.69], [-3.529, -9.352, 14.666], [-3.3, -6.266, 14.653], [3.314, -12.404, 14.647], [3.598, -9.322, 14.604], [-0.865, -12.861, 16.853], [0.149, -17.064, 16.891], [1.168, -21.235, 16.922], [-4.407, -16.037, 17.005], [-3.193, -20.166, 17.068], [4.657, -18.032, 16.953], [-1.726, -15.3, 18.281], [-0.598, -19.459, 18.425], [0.485, -23.6, 18.521], [-5.069, -18.447, 18.511], [2.706, -16.389, 18.432], [3.845, -20.502, 18.279], [-0.428, -10.502, 20.682], [0.676, -14.66, 20.682], [1.779, -18.818, 20.682], [-3.74, -13.621, 20.682], [-2.636, -17.778, 20.682], [-1.532, -21.936, 20.682], [-1.164, -12.928, 22.193], [-0.06, -17.085, 22.193], [1.044, -21.243, 22.193], [-4.475, -16.046, 22.193], [-3.372, -20.204, 22.193], [4.355, -18.125, 22.193], [-1.9, -15.353, 24.464], [-0.796, -19.511, 24.464], [0.308, -23.669, 24.464], [-5.211, -18.471, 24.464], [2.515, -16.392, 24.464], [3.619, -20.55, 24.464], [-0.428, -10.502, 25.974], [0.676, -14.66, 25.974], [1.779, -18.818, 25.974], [-3.74, -13.621, 25.974], [-2.636, -17.778, 25.974], [-1.532, -21.936, 25.974]]}, "run_times": ["search of a film's placings with PET-MAD (126 atoms): 62 s on 16 vCPUs (AMD EPYC).", "r²SCAN+rVV10 relaxation of a slab, 5 runs (36 to 126 atoms): 27 to 289 s each on 16 vCPUs (AMD EPYC, Intel Xeon).", "r²SCAN+rVV10 levels of a slab (126 atoms): 62 s on 16 vCPUs (AMD EPYC)."]}